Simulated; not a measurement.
{"formula": "ScAsO4", "space_group": "Cmcm", "property": "phonon spectrum", "method": {"name": "harmonic phonons by finite displacements in r²SCAN", "program": "The DFT code for the forces and phonopy 4.13 for the interpolation, with our own scripts for the force constants and sums", "known_error": "In our tests of r²SCAN on insulators without moments, the highest optical frequency at Γ, without any longitudinal shift, was typically 1.3% from the measured one (91 crystals) and the entropy at 298 K 1.2% (62), with nine in ten within about 6 and 4%, but one soft polar mode was 30% too low."}, "notes": ["The force constants are from frozen waves at 10 distinct wavevectors, on a superlattice that is at least 11 Å across.", "The LO–TO splitting is from Born charges and ε∞ found by perturbation theory with r²SCAN.", "The optical frequencies at Γ are without the shift of the longitudinal modes.", "The sums over the modes are given whether or not the crystal survives to each temperature, and leave out anharmonicity and thermal expansion.", "An instability between the calculated wavevectors could be missed, as could a weak one to a uniform strain.", "The Debye temperature is that of a Debye spectrum with the same mean frequency, and can lie far from the usual one, which rests on the sound waves.", "The dispersion's lines are in the reciprocal axes of the conventional cell, and run from Γ up to the wave that doubles the primitive cell. A point with * is interpolated, which is least sure for the lowest branches, and can make a real mode imaginary. At ζ = 0 the longitudinal modes have their shift for that direction.", "Wavevectors q are in the reciprocal axes of the conventional cell. After ≡ comes the shortest equivalent one.", "The remaining notes are on the crystal's structure and ground state.", "The gap in r²SCAN is typically 20 to 30% too narrow, by our tests."], "caution": "The crystal's structure or ground state is in some doubt; see the notes after the results.", "structure": {"cell": {"a": 5.533, "b": 8.27, "c": 6.686}, "sites": [["Sc", "4a", 0, 0, 0], ["As", "4c", 0, 0.3527, 0.25], ["O", "8f", 0, 0.2437, 0.0415], ["O", "8g", 0.248, 0.9737, 0.25]], "relaxed_in": "r²SCAN", "starting_structure": "a calculated one from the Alexandria database"}, "values": {"has_imaginary_modes": false, "highest_frequency_cm-1": 977, "optical_frequencies_at_gamma_cm-1": [127, 150, 154, 161, 187, 190, 194, 218, 220, 279, 304, 310, 338, 351, 372, 372, 379, 382, 393, 398, 400, 407, 414, 477, 532, 716, 736, 775, 794, 860, 894, 898, 922], "highest_longitudinal_frequency_at_gamma_cm-1": 977, "frequencies_at_zone_boundary_cm-1": {"q = (1, 0, 0) ≡ (0, 1, 0)": [66, 77, 131, 152, 153, 158, 161, 162, 178, 194, 232, 232, 255, 269, 291, 291, 318, 331, 332, 380, 390, 423, 424, 429, 455, 477, 522, 533, 718, 736, 806, 836, 867, 882, 907, 954], "q = (1/2, 1/2, 0)": [76, 79, 125, 128, 147, 172, 184, 191, 208, 228, 245, 247, 251, 273, 284, 327, 332, 333, 359, 380, 391, 393, 399, 408, 456, 475, 476, 536, 760, 765, 769, 839, 864, 898, 912, 929], "q = (1, 0, 1/2) ≡ (0, 1, 1/2)": [90, 90, 129, 129, 158, 158, 184, 184, 197, 197, 241, 241, 262, 262, 267, 267, 321, 321, 373, 373, 405, 405, 421, 421, 446, 446, 539, 539, 727, 727, 821, 821, 872, 872, 930, 930], "q = (0, 0, 1/2)": [98, 98, 102, 102, 110, 110, 152, 152, 245, 245, 255, 255, 282, 282, 287, 287, 370, 370, 376, 376, 385, 385, 402, 402, 431, 431, 549, 549, 726, 726, 784, 784, 895, 895, 931, 931], "q = (1/2, 1/2, 1/2)": [108, 108, 115, 115, 171, 171, 201, 201, 225, 225, 240, 240, 260, 260, 292, 292, 341, 341, 374, 374, 391, 391, 400, 400, 441, 441, 523, 523, 763, 763, 797, 797, 878, 878, 926, 926]}, "dispersion_cm-1": {"(ζ, 0, 0)": {"ζ = 0": [0, 0, 0, 127, 154, 161, 172, 187, 190, 194, 218, 220, 304, 310, 338, 351, 372, 372, 379, 382, 393, 397, 400, 401, 407, 414, 477, 532, 736, 775, 794, 860, 866, 894, 898, 922], "ζ = 1/2": [98, 98, 107, 136, 162, 163, 179, 180, 206, 240, 241, 251, 256, 286, 291, 299, 325, 344, 364, 367, 384, 390, 398, 445, 454, 459, 504, 509, 758, 761, 776, 855, 863, 883, 913, 926], "ζ = 1": [66, 77, 131, 152, 153, 158, 161, 162, 178, 194, 232, 232, 255, 269, 291, 291, 318, 331, 332, 380, 390, 423, 424, 429, 455, 477, 522, 533, 718, 736, 806, 836, 867, 882, 907, 954]}, "(0, ζ, 0)": {"ζ = 0": [0, 0, 0, 127, 150, 154, 161, 187, 190, 194, 218, 220, 279, 310, 326, 351, 360, 372, 372, 379, 382, 393, 397, 400, 411, 477, 529, 532, 716, 736, 794, 819, 860, 898, 922, 977], "ζ = 1/2": [51, 74, 100, 123, 154, 155, 162, 173, 180, 203, 213, 225, 281, 288, 293, 317, 332, 351, 370, 386, 391, 404, 414, 417, 427, 470, 511, 554, 717, 736, 798, 827, 864, 891, 914, 966], "ζ = 1": [66, 77, 131, 152, 153, 158, 161, 162, 178, 194, 232, 232, 255, 269, 291, 291, 318, 331, 332, 380, 390, 423, 424, 429, 455, 477, 522, 533, 718, 736, 806, 836, 867, 882, 907, 954]}, "(0, 0, ζ)": {"ζ = 0": [0, 0, 0, 127, 150, 154, 175, 190, 194, 199, 218, 220, 279, 304, 310, 338, 372, 372, 379, 382, 393, 397, 400, 407, 414, 431, 532, 555, 716, 736, 775, 794, 894, 898, 922, 937], "ζ = 1/4*": [50, 53, 67, 123, 142, 151, 151, 158, 209, 223, 242, 248, 268, 294, 306, 322, 369, 372, 374, 377, 388, 400, 401, 401, 421, 432, 539, 554, 719, 733, 778, 791, 894, 897, 925, 935], "ζ = 1/2": [98, 98, 102, 102, 110, 110, 152, 152, 245, 245, 255, 255, 282, 282, 287, 287, 370, 370, 376, 376, 385, 385, 402, 402, 431, 431, 549, 549, 726, 726, 784, 784, 895, 895, 931, 931]}}, "density_of_states": {"bin_width_cm-1": 50, "percent_of_modes": [0, 5, 8, 10, 10, 9, 6, 12, 10, 2, 5, 0, 0, 0, 3, 5, 3, 6, 5, 0]}, "mean_frequency_cm-1": 411, "mean_frequency_by_element_cm-1": {"Sc": 264, "As": 332, "O": 468}, "debye_temperature_of_the_mean_frequency_K": 789, "widest_gap_cm-1": 157, "branch_groups": [{"branches": 28, "range_cm-1": [0, 559], "kinetic_energy_percent": {"O": 61, "Sc": 21, "As": 18}}, {"branches": 8, "range_cm-1": [716, 977], "kinetic_energy_percent": {"O": 86, "As": 13}}], "zero_point_energy_meV_per_atom": 76.5, "vibrational_free_energy_meV_per_atom": {"50 K": 76, "100 K": 75, "200 K": 67, "298 K": 53, "600 K": -26, "1000 K": -185}, "vibrational_entropy_J_per_K_mol_atoms": {"50 K": 0.9, "100 K": 3.9, "200 K": 11.1, "298 K": 17.5, "600 K": 31.8, "1000 K": 43.8}, "isochoric_heat_capacity_J_per_K_mol_atoms": {"50 K": 2.2, "100 K": 7.0, "200 K": 14.0, "298 K": 17.9, "600 K": 22.5, "1000 K": 24.0}, "isochoric_specific_heat_at_298_K_J_per_g_K": 0.584, "mean_on_site_force_constant_N_per_m": {"Sc": 231, "As": 792, "O": 270}, "rms_displacement_along_one_axis_at_298_K_Å": {"Sc": 0.078, "As": 0.069, "O": 0.089}, "rms_displacement_along_one_axis_at_0_K_Å": {"Sc": 0.043, "As": 0.035, "O": 0.057}, "rms_displacement_by_axis_at_298_K_Å": {"Sc": {"a": 0.084, "b": 0.078, "c": 0.07}, "As": {"a": 0.062, "b": 0.068, "c": 0.076}, "O": {"a": 0.088, "b": 0.089, "c": 0.088}}}, "ground_state": {"method": "r²SCAN", "program": "dft", "energy_above_hull_meV_per_atom": 38, "magnetic_order": "none"}, "notes_on_the_results": {"notes": ["The zone's boundary is listed only where a wave doubles the cell. The softest mode there has 40% of its kinetic energy on Sc, 38% on As and 23% on O, and moves the atoms mostly along a. Sc moves furthest.", "The remaining notes are on the crystal's structure and ground state.", "The crystal lies 38 meV per atom above another structure of this formula, one from the Materials Project in space group I4_1/amd."]}, "run_times": {"this_property": ["r²SCAN single point, 55 runs: from 8 s (12 atoms, 64 k-points) to 23 s (24 atoms, 32 k-points) on 4 vCPUs (AMD EPYC), summing to 16 min.", "r²SCAN single point, 24 runs (48 atoms, 16 k-points): 9 to 17 s each on 16 vCPUs, summing to 5.1 min.", "r²SCAN DFPT permittivity and Born charges with their ground state (12 atoms, 60 k-points, further k-points of its own for the field's response): 22 s on 16 vCPUs (Intel Xeon).", "phonopy, phonon spectrum and thermal properties from given force constants (12 atoms): 5 s on 4 vCPUs (Intel Xeon).", "phonopy, phonon density of states from given force constants (12 atoms): 3 s on 4 vCPUs (Intel Xeon).", "phonopy, phonon dispersion from given force constants (12 atoms): 2 s on 4 vCPUs (Intel Xeon).", "Together these used 2.5 vCPU-hours."]}}